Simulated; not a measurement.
{"formula": "MoSe2", "space_group": "P6_3/mmc", "property": "point defect", "of": {"defect": "interstitial Mo"}, "method": {"name": "r²SCAN+rVV10 supercell at one k-point, searched from several starting structures in PBEsol, corrected for its size, and set against HSE06's band edges", "program": "VASP 6.6.1, with our DFT code for the band edges and the permittivity, and pydefect 0.10.1 for the correction", "known_error": "This sort of defect wasn't checked systematically, but donors' levels deeper than 0.1 eV were 0.4 eV from measured ones on average, and anion vacancies' 0.6 eV; formation energies were 0.5 eV off for Schottky and Frenkel pairs, nearly all in halides, and a like calculation of neutral oxygen vacancies was 0.8 eV off."}, "notes": ["Charges from +4 to −4 were calculated, in a supercell of 54 atoms whose images lie 9.9 Å apart. There, at one mean-value k-point, away from Γ, VASP relaxed 25 defect structures with PBEsol, and then, with r²SCAN+rVV10, the best at each charge that the defect held. A relaxation stops, often at its first step in the second functional, once it is predicted to gain under 4 meV more in the first or 8 meV in the second, and that gain is counted. One that runs out of steps may have up to 50 meV left. The size correction (after Kumagai and Oba) uses a static permittivity of 6.5 to 16.3 by axis.", "The remaining notes are on the crystal's structure and ground state.", "A real form can lie above another if it is made at high pressure or temperature. DFT can also misrank two forms, as r²SCAN puts rutile above anatase, and hcp Co above bcc."], "caution": "Some of these results are doubtful; see the notes after them.", "structure": {"cell": {"a": 3.309, "c": 13.224}, "sites": [["Mo", "2b", 0, 0, 0.25], ["Se", "4f", "1/3", "2/3", 0.1248]], "relaxed_in": "r²SCAN+rVV10", "starting_structure": "a calculated one from the Materials Project"}, "values": {"host_band_gap_eV": 1.48, "stable_charges": [3, 2, 1, 0], "further_charges_may_be_stable": true, "transition_levels": [{"charges": "+3/+2", "above_valence_band_eV": 0.12, "below_conduction_band_eV": 1.35}, {"charges": "+2/+1", "above_valence_band_eV": 0.77, "below_conduction_band_eV": 0.71}, {"charges": "+1/0", "above_valence_band_eV": null, "below_conduction_band_eV": null}], "formation_energy_with_fermi_level_at_valence_band_top_eV": {"+4": 1.31, "+3": 1.17, "+2": 1.29, "+1": 2.05, "0": null, "-4": 9.84}, "formation_energy_with_fermi_level_in_mid_gap_eV": 2.76, "growth_for_these_energies": {"favours_the_defect": "most", "chemical_potentials_from_elements_at_0_K_eV": {"Mo": 0.0}, "in_equilibrium_with": ["elemental Mo"]}, "opposite_growth": {"chemical_potentials_from_elements_at_0_K_eV": {"Mo": -2.24}, "in_equilibrium_with": ["elemental Se"], "adds_to_formation_energy_eV": 2.24}, "unpaired_electrons": {"+3": 1, "+2": 0, "+1": 1, "0": 0}, "capture_of_a_carrier": {"charge_before": 1, "captures": "hole", "zero_phonon_line_eV": 0.76, "relaxation_energy_eV": 0.04, "mean_phonon_energy_meV": null, "huang_rhys_factor": null, "classical_barrier_to_nonradiative_capture_eV": null, "emission_peak_if_radiative_eV": 0.73, "emission_width_at_300_K_eV": 0.1}}, "ground_state": {"method": "r²SCAN+rVV10", "program": "our DFT code", "energy_above_hull_meV_per_atom": 6, "magnetic_order": "none"}, "notes_on_the_results": {"notes": ["The perfect crystal gains by a distortion that a defect or a carrier set off in another calculation, so it is probably unstable at 0 K, and these numbers are for the undistorted form.", "Aligned by the mean electrostatic potential, HSE06's valence-band top lies 0.22 eV below r²SCAN+rVV10's, and its conduction-band bottom 0.20 eV above r²SCAN+rVV10's, whose gap is 1.05 eV with the supercell's settings. Unless it is said below, a deep level stays put while those edges move, so its depth changes by that edge's shift.", "It isn't clear whether one of its orbitals shifts with a band edge from r²SCAN to HSE06, which leaves its donor level and its acceptor level unsettled.", "At a charge of +3, with one unpaired electron and 72% of the atoms' spin on one Mo, it has 6 Se at 2.54 Å. At a charge of +2, it has 6 Se at 2.52 Å. At a charge of +1, with one unpaired electron and 49% of the atoms' spin on one Mo, it has 6 Se at 2.52 Å. At a charge of 0, it has 6 Se at 2.51 to 2.53 Å.", "At a charge of +1 the defect can capture a hole from the valence-band top, which frees 0.76 eV. The atoms then move, by 1.0 amu^½ Å in mass-weighted distance, and give 0.04 eV to phonons, so the emission peaks at 0.73 eV. They relax too little within the cell for the phonons' energy to be told from noise, but by a classical estimate the band is 0.10 eV wide at half its height at 300 K. As it came, that energy is 22 meV, for a Huang–Rhys factor of 1.6, which is only for information. The two states' parabolas cross 3.7 eV up, which is the classical barrier to capture without light. Any error in HSE06's gap passes into these energies. With so little relaxation the barrier can't be told from noise either. In our tests in GaN, this method's emission peaks were 0.15 to 0.9 eV too low.", "Where Mo has a partly filled d or f shell, its levels are less sure, since r²SCAN misplaces such a shell. That near the valence-band top, and at so high a charge, (+3/+2) may not lie in the gap at all, given the error of the correction for the cell's size.", "These numbers aren't settled, and are only for information. With the Fermi level at the valence-band top, the formation energy came out at 3.15 eV at a charge of 0, 4.66 eV at −1, 6.31 eV at −2 and 8.02 eV at −3. Counted from the valence-band top, the runs put the level (+1/0) at 1.09 eV.", "At a charge of +4 and −4, where it isn't stable, the last carriers may be the band's own, which only so small a cell holds near the defect. The size correction reaches 1.6 eV, so the energy at a charge of +4 is less sure. The level (+3/+2) lies inside r²SCAN's own valence band, and would leave the gap if it moved with that edge to HSE06's. Each charge's spin was chosen in PBEsol, at a k-point that splits degenerate levels, so a higher one may be the true one. Only the nearest neighbours are listed, so longer bonds may be left out.", "The remaining notes are on the crystal's structure and ground state.", "The crystal lies 6 meV per atom above another structure of this formula, one from the Materials Project in space group R3m.", "At its size, the gap in r²SCAN+rVV10 is typically 20 to 40% too narrow, by our tests, and can be under half the real one."]}, "run_times": {"this_property": ["Our DFT code, r²SCAN single point, 2 runs (6 atoms): 4 s (98 k-points) and 5 s (363 k-points) on 4 vCPUs (Intel Xeon).", "Our DFT code, r²SCAN single point with band energies, 4 runs (6 atoms): from 3 s (98 k-points, bands at 22 k-points) to 7 s (98 k-points, bands at 70 k-points) on 4 vCPUs, summing to 19 s.", "Our DFT code, HSE06 single point with band energies (6 atoms, 128 k-points, bands at 3 k-points): 32 s on 16 vCPUs (AMD EPYC).", "Our DFT code, r²SCAN DFPT Γ-point phonons, permittivity and Born charges with their ground state (6 atoms, 128 k-points, 128-point k-mesh for the density and further k-points of its own for the field's response): 53 s on 4 vCPUs (AMD EPYC).", "pydefect, finite-size charge corrections, 31 runs: 2 to 3 s each on 4 vCPUs, summing to 66 s.", "Its runs, timed or not, include those on the perfect crystal, and any on an element, but not those behind its hull of competing phases."]}}